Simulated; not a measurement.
{"series": "Ir(EtCp)(cod)* → Ir(cod)* + (EtCp)* (EtCp is ethylcyclopentadienyl, C7H9) (cod is 1,5-cyclooctadiene, C8H12), on the clean faces of conductors", "what_changes": "the face", "about": "These values are gathered from the members' own records, and the series may have further members that aren't given here. A pair of members is compared in the methods that have both. The methods disagree on it if two put it in opposite orders, each by more than any stated margin, and it's otherwise too close to tell if one is within that margin. Signs are counted likewise. A percentage is null where the mean size is within the margin. Agreement between methods doesn't show that they're right.", "quantities": [{"quantity": "the reaction's energy, in eV", "methods_and_checks": ["Plane-wave PAW DFT. rev-vdW-DF2 made the structures and vibrations, from starts that learned potentials proposed, and r²SCAN+rVV10, optB88-vdW and RPBE are single points on those structures. optB88-vdW is close kin to rev-vdW-DF2, so their agreement shows little, and RPBE has no dispersion, so it binds large fragments too weakly. A star marks what is adsorbed. Each fragment is alone in its cell on a clean face, where a film that grows is crowded and rough. Energies are electronic, with no zero-point energy unless they say so. Against 9 binding energies of H, O and small molecules on Ru, Rh and Ir, derived from measurements, the mean absolute error was 0.33 eV (29% of the mean size) in rev-vdW-DF2, 0.49 (43%) in r²SCAN+rVV10, 0.33 (29%) in optB88-vdW and 0.29 (25%) in RPBE. In rev-vdW-DF2, all of them were too strong. RPBE's error is mostly that of NH₃ and two alkanes, which it binds too weakly or not at all. In rev-vdW-DF2, 7 differences between them of over 0.2 eV (0.61 on average) were 25% off, and 100% had the right sign. So rev-vdW-DF2 missed our pass mark (0.2 eV and 25%, with differences under 50% off and 85% right in sign). Trends between faces are barely tested. No measured case had a halogen, a precursor or a large ligand, or was on Mo or a compound. In all 26 whole reactions that were checked against tabulated enthalpies (of metal halides, carbonyls and RuO₄), all four methods put the way from the gaseous precursor to the film too far uphill, by a mean 1.6 to 1.9 eV a molecule (47% to 57% of the mean size). Their spread doesn't show this error, and how it's shared among the steps is unknown."], "members": [{"member": "Ir(100)", "note": "Ir(EtCp)(cod)* is taken as it lands from the gas, with no full bond from its Ir to the slab. A form with one may be much lower, and may be the one in which it lands on another face.", "rev-vdW-DF2": -3.97, "r²SCAN+rVV10": -4.26, "optB88-vdW": -3.9, "RPBE": -3.39}, {"member": "Ir(111)", "note": "Ir(EtCp)(cod)* is taken as it lands from the gas, with no full bond from its Ir to the slab. A form with one may be much lower, and may be the one in which it lands on another face.", "rev-vdW-DF2": -2.85, "r²SCAN+rVV10": -3.2, "optB88-vdW": -2.7, "RPBE": -1.72}, {"member": "Ir(211)", "note": "Ir(EtCp)(cod)* has a ring that lies on the slab, and holds its Ir by only one carbon, so it's well on the way to splitting.", "rev-vdW-DF2": -1.68, "r²SCAN+rVV10": -1.7, "optB88-vdW": -1.76, "RPBE": -2.57}, {"member": "IrAl(110)", "note": "Ir(EtCp)(cod)* is taken as it lands from the gas, with no full bond from its Ir to the slab. A form with one may be much lower, and may be the one in which it lands on another face.", "rev-vdW-DF2": -2.02, "r²SCAN+rVV10": -2.22, "optB88-vdW": -1.89, "RPBE": -1.32}, {"member": "IrSi(011)", "note": "Ir(EtCp)(cod)* is taken as it lands from the gas, with no full bond from its Ir to the slab. A form with one may be much lower, and may be the one in which it lands on another face.", "rev-vdW-DF2": -2.12, "r²SCAN+rVV10": -2.41, "optB88-vdW": -1.94, "RPBE": -1.92}], "agreement": {"margin": 0.05, "all methods but RPBE": {"on_each_member's_sign": {"agree": 5, "disagree": 0}, "on_each_pair's_order": {"agree": 9, "disagree": 0, "too_close_to_tell": 1}}, "all methods": {"on_each_member's_sign": {"agree": 5, "disagree": 0}, "on_each_pair's_order": {"agree": 5, "disagree": 4, "too_close_to_tell": 1}}, "r²SCAN+rVV10 against rev-vdW-DF2": {"on_each_member's_sign": {"agree": 5, "disagree": 0}, "on_each_pair's_order": {"agree": 10, "disagree": 0}, "mean_difference": -0.23, "mean_absolute_difference_as_percent_of_the_mean_size": 9.1, "mean_absolute_difference_in_changes_between_members_as_percent_of_their_mean_size": 13.9}, "optB88-vdW against rev-vdW-DF2": {"on_each_member's_sign": {"agree": 5, "disagree": 0}, "on_each_pair's_order": {"agree": 9, "disagree": 0, "too_close_to_tell": 1}, "mean_difference": 0.09, "mean_absolute_difference_as_percent_of_the_mean_size": 4.8, "mean_absolute_difference_in_changes_between_members_as_percent_of_their_mean_size": 11.1}, "RPBE against rev-vdW-DF2": {"on_each_member's_sign": {"agree": 5, "disagree": 0}, "on_each_pair's_order": {"agree": 6, "disagree": 4}, "mean_difference": 0.344, "mean_absolute_difference_as_percent_of_the_mean_size": 27.7, "mean_absolute_difference_in_changes_between_members_as_percent_of_their_mean_size": 83.9}}}, {"quantity": "the barrier, as the rise from the reactants to the highest of them, the top and the products, in eV", "methods_and_checks": ["Plane-wave PAW DFT. rev-vdW-DF2 made the structures and vibrations, from starts that learned potentials proposed, and r²SCAN+rVV10, optB88-vdW and RPBE are single points on those structures. optB88-vdW is close kin to rev-vdW-DF2, so their agreement shows little, and RPBE has no dispersion, so it binds large fragments too weakly. A star marks what is adsorbed. Each fragment is alone in its cell on a clean face, where a film that grows is crowded and rough. Energies are electronic, with no zero-point energy unless they say so. Against 15 barriers of small molecules on Ru, Rh, Ir and NiAl, derived from measurements (three are those of functionals that match molecular beams, one of them RPBE), the mean absolute error was 0.41 eV (46% of the mean size) in rev-vdW-DF2, 0.50 (55%) in r²SCAN+rVV10, 0.35 (39%) in optB88-vdW and 0.16 (18%) in RPBE. On average rev-vdW-DF2 put the 7 from the gas 0.56 eV (77%) too low, the 5 splittings on the surface 0.29 eV (31%) too low and the 3 recombinations 0.28 eV (22%) too high. In rev-vdW-DF2, 29 differences between them of over 0.2 eV (0.87 on average) were 58% off, and 86% had the right sign. So rev-vdW-DF2 missed our pass mark (0.2 eV and 25%, with differences under 50% off and 85% right in sign). RPBE met it. Trends between faces are barely tested. No measured case had a halogen, a precursor or a large ligand, or was on Mo or a silicide. In all 26 whole reactions that were checked against tabulated enthalpies (of metal halides, carbonyls and RuO₄), all four methods put the way from the gaseous precursor to the film too far uphill, by a mean 1.6 to 1.9 eV a molecule (47% to 57% of the mean size). Their spread doesn't show this error, and how it's shared among the steps is unknown."], "members": [{"member": "Ir(100)", "note": "The reactants are still whole on both sides of this saddle, so it only changes how they're bound. Ir(EtCp)(cod)* is taken as it lands from the gas, with no full bond from its Ir to the slab. A form with one may be much lower, and may be the one in which it lands on another face.", "rev-vdW-DF2": 0.15, "r²SCAN+rVV10": 0.09, "optB88-vdW": 0.2, "RPBE": 0.26}, {"member": "Ir(111)", "note": "The saddle's mode hardly changes the reacting Ir–C distance, so it's mainly another motion, such as a turn, a slide or an approach to the slab. Ir(EtCp)(cod)* is taken as it lands from the gas, with no full bond from its Ir to the slab. A form with one may be much lower, and may be the one in which it lands on another face.", "r²SCAN+rVV10": 0.89, "optB88-vdW": 0.9, "RPBE": 1.37}, {"member": "Ir(211)", "note": "Ir(EtCp)(cod)* has a ring that lies on the slab, and holds its Ir by only one carbon, so it's well on the way to splitting.", "r²SCAN+rVV10": 0.57, "optB88-vdW": 0.53, "RPBE": 0.15}, {"member": "IrAl(110)", "note": "The saddle's mode hardly changes the reacting Ir–C distance, so it's mainly another motion, such as a turn, a slide or an approach to the slab. Ir(EtCp)(cod)* is taken as it lands from the gas, with no full bond from its Ir to the slab. A form with one may be much lower, and may be the one in which it lands on another face.", "rev-vdW-DF2": 1.15, "r²SCAN+rVV10": 1.06, "optB88-vdW": 1.28, "RPBE": 1.48}, {"member": "IrSi(011)", "note": "Ir(EtCp)(cod)* is taken as it lands from the gas, with no full bond from its Ir to the slab. A form with one may be much lower, and may be the one in which it lands on another face. ", "r²SCAN+rVV10": 1.11, "optB88-vdW": 1.07, "RPBE": 1.42}]}]}